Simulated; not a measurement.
{"formula": "SrCaCuSi3", "space_group": "Fmmm", "property": "electric field gradients and quadrupole couplings", "method": {"name": "r²SCAN", "program": "dft", "known_error": "In our tests on 74 crystals, 83 quadrupole couplings of various elements lay typically 10% from the measured ones, and within 25% four times in five, though small ones can be far off."}, "notes": ["The gradients are for atoms at rest. Vzz is the tensor's principal value of largest size. A coupling is the size of eQVzz/h, for the isotope's tabulated quadrupole moment Q (Stone, IAEA, INDC(NDS)-0833, 2021). A site's number counts its element's sites in the structure's order."], "caution": "Some of these results are doubtful; see the notes after them.", "values": {"sites": {"Sr": {"Vzz_1e21_V_per_m2": -1.08, "asymmetry": 0.18, "isotope": "87Sr", "quadrupole_coupling_size_MHz": 7.95, "highest_NQR_line_MHz": 1.32}, "Ca": {"Vzz_1e21_V_per_m2": 0.24, "asymmetry": 0.17, "isotope": "43Ca", "quadrupole_coupling_size_MHz": 0.233, "highest_NQR_line_MHz": 0.05}, "Cu": {"Vzz_1e21_V_per_m2": 5.72, "asymmetry": 0.05, "Vzz_axis": "along b", "isotope": "63Cu", "quadrupole_coupling_size_MHz": 30.4, "highest_NQR_line_MHz": 15.2}, "Si1": {"Vzz_1e21_V_per_m2": 1.88, "asymmetry": 0.04}, "Si2": {"Vzz_1e21_V_per_m2": -2.12, "asymmetry": 0.28}}}, "structure": {"cell": {"a": 8.102, "b": 9.012, "c": 14.104}, "sites": [["Sr", "8f", 0.25, 0.25, 0.25], ["Ca", "8h", 0, 0.2442, 0], ["Cu", "8i", 0, 0, 0.3339], ["Si", "8i", 0, 0, 0.1657], ["Si", "16n", 0.245, 0, 0.4174]], "relaxed_in": "r²SCAN", "starting_structure": "a calculated one from the Open Quantum Materials Database"}, "ground_state": {"method": "r²SCAN", "program": "dft", "energy_above_hull_meV_per_atom": 14, "magnetic_order": "none"}, "notes_on_the_results": {"notes": ["By Löwdin's projections, Cu's d orbitals hold 9.71 electrons, and dxy + dx²−y² − (dxz + dyz)/2 − dz² is −0.06, with z along the axis of Vzz. These counts move charge from anions to cations, so they compare only between sites with like neighbours, and to about 0.03 electron. A positive imbalance makes Vzz more positive, but uneven p orbitals, which aren't counted, often outweigh it.", "At Sr, Ca, Si1 and Si2, a coarser mesh of k-points may change the gradient by up to a quarter, or by 0.04 × 10²¹ V/m² where it is small.", "The remaining notes are on the crystal's structure and ground state.", "Another structure of this formula, one from OQMD in space group Fmmm too but with its atoms arranged differently, lies 10 meV per atom below the crystal."]}, "run_times": {"this_property": ["r²SCAN single point with electric field gradients, 2 runs (12 atoms): 14 s (768 k-points) and 17 s (360 k-points) on 16 vCPUs (AMD EPYC).", "r²SCAN single point (12 atoms, 360 k-points): 12 s on 16 vCPUs (AMD EPYC).", "Together these used 11 vCPU-minutes."]}}